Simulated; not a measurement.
{"stack_from_the_bottom_up": "W(110) | PtSi(010)", "subject": "The electrical resistance and the adhesion of a clean, sharp join of two conductors, as at the floor of a via in a chip's wiring.", "series": ["Sharp joins with W(110) (what changes is the other conductor, and with it the match of the lattices)", "Sharp joins with PtSi(010) (what changes is the other conductor, and with it the match of the lattices)"], "method": {"structure": "Plane-wave PAW r²SCAN in our DFT code, at 0 K, with a smooth cutoff centred on 570 eV and no spin–orbit coupling. The slab has 156 atoms and 100 Å², with vacuum beyond it and a dipole correction. Its crystals share one plane lattice, at which each bulk was relaxed along the normal. Each lead's outer planes keep that bulk's spacing, and the upper ones move as one block. The rest was relaxed with 8 k-points in the plane and 0.2 eV of Gaussian smearing, without spin.", "search": "The learned potentials PET-MAD-XS and PET-MAD proposed forms, in 810 relaxations and short anneals. Those varied each crystal's translation and twin, and the number of each lead's atoms at its face (by whole formula units), which come from or go to its bulk. The first, independent searches ended 0.00 and 0.03 J/m² over PET-MAD's lowest, and others went on from their forms, so a lower one may well exist. r²SCAN relaxed 7 forms, and the lowest that kept both leads' crystals whole is given. The faces, their terminations and orientation, and the repeat were chosen, and not searched. The interfaces were kept sharp, so mixing and reaction weren't tried.", "resistance": "Landauer transmission at zero bias between two semi-infinite perfect crystals, from plane-wave PAW DFT in our DFT code, in r²SCAN, PBEsol, LAK (the meta-GGA of Lebeda, Aschebrock and Kümmel) and PBEsol+SOC (with spin–orbit coupling), all on one structure. The junction's potential comes from a slab of 286 atoms, with about 15 Å or more of each crystal, k-points that span 38 Å or more, a Gaussian smearing of 0.1 eV and no search for lower electronic states. Each crystal's potential comes from a bulk run of its own. The plane waves fade out smoothly around 570 eV in r²SCAN, 330 eV in PBEsol, 570 eV in LAK and 330 eV in PBEsol+SOC. The conductance per area, G, is averaged over the electrons' energies at 300 K, with the atoms at rest, and is summed over 56 inequivalent k-points in r²SCAN, on a fixed mesh of 18×6. With G₁ and G₂ the perfect crystals' ballistic conductances, the specific resistance is 1/G − (1/G₁ + 1/G₂)/2, a formula that takes the arriving electrons' directions to be randomised. 1 fΩ m² is 10⁻¹⁵ Ω m².", "adhesion": "The work of adhesion parts two materials. A bare lead is left with a perfect, pure face, for which any atoms come from or go to its bulk. Each half keeps the stack's plane lattice, and was shaken and relaxed by r²SCAN, with no search for reconstructions. The energies are single points with 18 k-points and 0.15 eV of smearing, extrapolated to none, each with a search for lower electronic states, which tries other magnetic orders in r²SCAN only. PBEsol and RPBE use r²SCAN's structures, scaled evenly to their own mean volume of the two leads."}, "checks_and_errors": {"resistance": "This method missed its lab check. On sharp joins of 27 pairs of elemental metals, the main method differed from the resistances measured in cold, mostly sputtered multilayers by a factor of 1.8 on average, with 16 too high, and several off by over threefold. A magnet counted by a quarter of the sum of its two spins' resistances. Without the 4 pairs that mix most in those samples the mean factor was 1.6. Where two pairs' measurements differ by over 75%, it ordered them rightly 83% of the time. Through a layer of h-BN it was many orders of magnitude under the one measurement, whose transferred sheet may not have been in clean contact. We found no usable measurement for a conducting liner, a residue or a compound's join. As a second code, SIESTA with TBtrans repeated 88 of our smaller junctions in PBEsol, on the same structures and by the same formula. Of those, 53 had a liner or residue, and 81 were drawn at random. It gave no result on 2 more. It hadn't finished 2 more. Our DFT code's whole resistance differed from SIESTA's by a median 1.9%, and by at most 17%.", "adhesion": "Works of adhesion missed our lab check, on 12 similar pairs, nearly all with Cu. Clean cells at 0 K differed from the measurements, most of which were made hot, by 99% of their size on average (10 too high).", "our_tests_of_these_stacks": "In 12 stacks, longer leads with refined k-points moved the resistance by under 4%, but by 9% through graphene. In eight, denser k-points moved the work by under 1%. Relaxing 4 Å more of each lead moved the work by up to 3%, and the resistance by up to 4% in six joins and by 5, 9 and 21% through three crystalline films. In 12 joins drawn at random, a search of twice the effort from another seed found a form over 0.01 J/m² lower once, by 0.02 J/m². Another orientation can change both values far more. ", "limits": "A real join is often rough, mixed or contaminated. A small repeat has no widely spaced misfit dislocations, and fixes the crystals' orientation and strain."}, "layers_in_r²SCAN": {"lower W": {"crystal": "bcc", "surface_cells": 14, "principal_strains_in_the_plane_percent": [1.8, -1.4], "strain_along_the_normal_percent": -0.1}, "upper PtSi": {"crystal": "MnP type", "axes_of_its_indices_A": [5.6, 3.6, 6.0], "surface_cells": 3, "principal_strains_in_the_plane_percent": [1.4, -1.8], "strain_along_the_normal_percent": 0.2, "least_angle_between_its_closest_rows_and_those_of_the_crystal_below_deg": 6}, "atoms_added_to_the_lower_and_the_upper_lead's_perfect_face": [0, 2]}, "resistance": {"by_method": {"r²SCAN": {"specific_resistance_fOhm_m2": 3.04, "conductance_per_fOhm_m2": 0.2068, "perfect_crystal's_ballistic_conductance_per_fOhm_m2": {"lower W": 0.806, "upper PtSi": 0.425}, "percent_of_channels_reflected": {"lower W": 74.3, "upper PtSi": 51.4}, "percent_that_must_reflect_for_want_of_a_channel_at_the_same_wavevector_of_this_cell": {"lower W": 47.0, "upper PtSi": 0.0}, "change_in_the_resistance_on_every_other_k_point_percent": -3.3}, "PBEsol": {"specific_resistance_fOhm_m2": 2.88, "conductance_per_fOhm_m2": 0.2171, "perfect_crystal's_ballistic_conductance_per_fOhm_m2": {"lower W": 0.894, "upper PtSi": 0.428}, "percent_of_channels_reflected": {"lower W": 75.7, "upper PtSi": 49.3}, "percent_that_must_reflect_for_want_of_a_channel_at_the_same_wavevector_of_this_cell": {"lower W": 52.0, "upper PtSi": 1.0}, "change_in_the_resistance_on_every_other_k_point_percent": -3.4}, "LAK": {"specific_resistance_fOhm_m2": 3.23, "conductance_per_fOhm_m2": 0.1951, "perfect_crystal's_ballistic_conductance_per_fOhm_m2": {"lower W": 0.707, "upper PtSi": 0.422}, "percent_of_channels_reflected": {"lower W": 72.4, "upper PtSi": 53.8}, "percent_that_must_reflect_for_want_of_a_channel_at_the_same_wavevector_of_this_cell": {"lower W": 41.0, "upper PtSi": 1.0}, "change_in_the_resistance_on_every_other_k_point_percent": -2.3}, "PBEsol+SOC": {"specific_resistance_fOhm_m2": 3.23, "conductance_per_fOhm_m2": 0.194, "perfect_crystal's_ballistic_conductance_per_fOhm_m2": {"lower W": 0.743, "upper PtSi": 0.4}, "percent_of_channels_reflected": {"lower W": 73.9, "upper PtSi": 51.5}, "percent_that_must_reflect_for_want_of_a_channel_at_the_same_wavevector_of_this_cell": {"lower W": 46.0, "upper PtSi": 1.0}, "change_in_the_resistance_on_every_other_k_point_percent": -1.0}}, "range_across_methods_as_percent_of_their_mean": 11.4, "what_it_adds_to_a_via_of_10_by_10_nm_in_r²SCAN_ohm": 30.4, "specific_resistance_if_the_join_scattered_every_electron_at_random_from_r²SCAN's_leads_fOhm_m2": 1.8}, "adhesion": {"lower W | upper PtSi": {"work_of_adhesion_J_m2": {"r²SCAN": 3.74, "PBEsol": 3.96, "RPBE": 3.13}, "work_functions_of_the_parted_faces_in_r²SCAN_eV": {"lower half": 4.84, "upper half": 4.98}}}, "with_copper_for_comparison": {"Cu(111) | W(110)": {"specific_resistance_fOhm_m2": {"r²SCAN": 3.02, "PBEsol": 2.52, "LAK": 4.1, "PBEsol+SOC": 2.96}, "work_of_adhesion_J_m2": {"r²SCAN": 3.84, "PBEsol": 4.06, "RPBE": 3.1}}, "Cu(111) | PtSi(010)": {"specific_resistance_fOhm_m2": {"r²SCAN": 1.2, "PBEsol": 1.18, "LAK": 1.23}, "work_of_adhesion_J_m2": {"r²SCAN": 2.51, "PBEsol": 2.68, "RPBE": 1.79}}}, "bonds_and_charges_in_r²SCAN": {"lower W | upper PtSi": {"spacing_of_the_two_first_layers_A": 2.21, "their_ranges_of_heights_A": [0.12, 0.66], "pairs_of_the_two_materials": {"W-Si": {"shortest_A": 2.47, "within_3.07_A": {"per_nm2": 22.0, "mean_A": 2.69}}, "W-Pt": {"shortest_A": 2.67, "within_3.37_A": {"per_nm2": 20.0, "mean_A": 2.89}}}, "atoms_at_the_interface": {"lower W": {"W": {"atoms": 14, "mean_bader_charge_e": 0.19}}, "upper PtSi": {"Si": {"atoms": 7, "mean_bader_charge_e": 0.54}, "Pt": {"atoms": 7, "mean_bader_charge_e": -1.11}}}}, "the leads' deeper relaxed planes": {"lower W": {"W": {"atoms": 28, "mean_bader_charge_e": 0.02}}, "upper PtSi": {"Si": {"atoms": 18, "mean_bader_charge_e": 1.21}, "Pt": {"atoms": 18, "mean_bader_charge_e": -1.17}}}, "net_bader_charge_e_per_nm2": {"lower W": 3.1, "upper PtSi": -3.1}}, "structure": {"about": "The relaxed slab. Its first 28 atoms and its next 36 are perfect crystal, which the lower and the upper lead continue.", "cell_A": [[5.5526, 0.0, 0.0], [-0.4574, 17.9829, 0.0], [0.0, 0.0, 36.0]], "atoms_A": [["W", 3.835, 5.138, 8.738], ["W", 2.977, 7.707, 8.738], ["W", 2.118, 10.276, 8.738], ["W", 1.26, 12.845, 8.738], ["W", 0.401, 15.414, 8.738], ["W", 0.0, 0.0, 8.738], ["W", 4.694, 2.569, 8.738], ["W", 1.059, 5.138, 8.738], ["W", 0.201, 7.707, 8.738], ["W", 4.895, 10.276, 8.738], ["W", 4.036, 12.845, 8.738], ["W", 3.177, 15.414, 8.738], ["W", 2.776, 0.0, 8.738], ["W", 1.918, 2.569, 8.738], ["W", 4.794, 6.422, 6.5], ["W", 3.936, 8.991, 6.5], ["W", 3.077, 11.56, 6.5], ["W", 2.219, 14.129, 6.5], ["W", 1.36, 16.698, 6.5], ["W", 0.959, 1.284, 6.5], ["W", 0.1, 3.853, 6.5], ["W", 2.018, 6.422, 6.5], ["W", 1.159, 8.991, 6.5], ["W", 0.301, 11.56, 6.5], ["W", 4.995, 14.129, 6.5], ["W", 4.136, 16.698, 6.5], ["W", 3.735, 1.284, 6.5], ["W", 2.877, 3.853, 6.5], ["Si", 4.103, 2.54, 25.122], ["Si", 3.798, 14.528, 25.122], ["Si", 3.951, 8.534, 25.122], ["Si", 1.394, 0.533, 25.122], ["Si", 1.089, 12.521, 25.122], ["Si", 1.241, 6.527, 25.122], ["Pt", 3.034, 4.876, 25.122], ["Pt", 2.729, 16.864, 25.122], ["Pt", 2.882, 10.87, 25.122], ["Pt", 0.27, 4.198, 25.122], ["Pt", -0.035, 16.187, 25.122], ["Pt", 0.118, 10.193, 25.122], ["Si", 2.12, 3.528, 26.93], ["Si", 1.815, 15.517, 26.93], ["Si", 1.967, 9.522, 26.93], ["Si", 4.829, 5.535, 26.93], ["Si", 4.524, 17.523, 26.93], ["Si", 4.677, 11.529, 26.93], ["Pt", 3.188, 1.192, 26.93], ["Pt", 2.883, 13.18, 26.93], ["Pt", 3.036, 7.186, 26.93], ["Pt", 0.4, 1.869, 26.93], ["Pt", 0.095, 13.858, 26.93], ["Pt", 0.247, 7.863, 26.93], ["Si", 4.103, 2.54, 28.739], ["Si", 3.798, 14.528, 28.739], ["Si", 3.951, 8.534, 28.739], ["Si", 1.394, 0.533, 28.739], ["Si", 1.089, 12.521, 28.739], ["Si", 1.241, 6.527, 28.739], ["Pt", 3.034, 4.876, 28.739], ["Pt", 2.729, 16.864, 28.739], ["Pt", 2.882, 10.87, 28.739], ["Pt", 0.27, 4.198, 28.739], ["Pt", -0.035, 16.187, 28.739], ["Pt", 0.118, 10.193, 28.739], ["W", 0.889, 1.294, 15.428], ["W", 0.026, 3.858, 15.371], ["W", 4.705, 6.425, 15.471], ["W", 3.972, 9.028, 15.461], ["W", 3.175, 11.623, 15.386], ["W", 2.23, 14.145, 15.39], ["W", 1.33, 16.714, 15.492], ["W", 3.709, 1.236, 15.402], ["W", 2.833, 3.852, 15.442], ["W", 1.939, 6.396, 15.455], ["W", 1.182, 8.989, 15.446], ["W", 0.355, 11.537, 15.443], ["W", 5.087, 14.178, 15.426], ["W", 4.114, 16.682, 15.461], ["W", 1.889, 2.578, 13.198], ["W", 1.031, 5.152, 13.203], ["W", 0.184, 7.705, 13.217], ["W", 4.928, 10.276, 13.223], ["W", 4.078, 12.86, 13.205], ["W", 3.2, 15.435, 13.217], ["W", 2.758, 0.003, 13.222], ["W", 4.657, 2.555, 13.193], ["W", 3.797, 5.139, 13.207], ["W", 2.967, 7.707, 13.231], ["W", 2.145, 10.276, 13.22], ["W", 1.286, 12.846, 13.19], ["W", 0.426, 15.428, 13.201], ["W", 5.539, -0.017, 13.21], ["W", 2.863, 3.856, 10.98], ["W", 2.008, 6.424, 10.982], ["W", 1.167, 8.99, 10.987], ["W", 0.312, 11.556, 10.98], ["W", 5.004, 14.131, 10.978], ["W", 4.135, 16.699, 10.98], ["W", 3.722, 1.281, 10.977], ["W", 0.084, 3.854, 10.972], ["W", 4.782, 6.424, 10.988], ["W", 3.939, 8.989, 10.983], ["W", 3.093, 11.557, 10.979], ["W", 2.231, 14.129, 10.972], ["W", 1.362, 16.696, 10.977], ["W", 0.95, 1.285, 10.976], ["Si", 4.973, 2.47, 17.379], ["Si", 3.452, 14.726, 17.499], ["Si", 0.07, 7.715, 17.403], ["Si", 1.237, 0.313, 17.671], ["Si", 1.634, 12.716, 17.425], ["Si", 2.918, 7.7, 17.448], ["Pt", 2.754, 5.143, 17.922], ["Pt", 2.749, 16.996, 18.036], ["Pt", 2.531, 10.199, 17.548], ["Pt", 2.587, 2.347, 17.642], ["Pt", -0.081, 16.054, 17.971], ["Pt", -0.207, 10.027, 17.924], ["Si", 2.151, 3.595, 19.709], ["Si", 1.723, 15.532, 19.668], ["Si", 1.9, 9.493, 19.691], ["Si", 4.793, 5.573, 19.56], ["Si", 4.529, 17.527, 19.668], ["Si", 4.621, 11.473, 19.752], ["Pt", 3.2, 1.149, 20.015], ["Pt", 2.762, 13.294, 19.546], ["Pt", 2.939, 7.189, 19.839], ["Pt", 0.42, 1.803, 19.5], ["Pt", -0.003, 13.882, 19.978], ["Pt", 0.135, 7.891, 19.861], ["Si", 4.156, 2.58, 21.537], ["Si", 3.741, 14.524, 21.467], ["Si", 3.916, 8.581, 21.487], ["Si", 1.364, 0.544, 21.479], ["Si", 1.118, 12.507, 21.497], ["Si", 1.219, 6.494, 21.478], ["Pt", 3.069, 4.852, 21.615], ["Pt", 2.702, 16.787, 21.567], ["Pt", 2.904, 10.894, 21.428], ["Pt", 0.309, 4.197, 21.322], ["Pt", -0.065, 16.243, 21.555], ["Pt", 0.146, 10.201, 21.62], ["Si", 2.107, 3.515, 23.338], ["Si", 1.799, 15.495, 23.35], ["Si", 1.973, 9.532, 23.3], ["Si", 4.855, 5.511, 23.267], ["Si", 4.511, 17.537, 23.341], ["Si", 4.656, 11.546, 23.337], ["Pt", 3.168, 1.194, 23.346], ["Pt", 2.854, 13.178, 23.293], ["Pt", 3.043, 7.215, 23.314], ["Pt", 0.381, 1.887, 23.278], ["Pt", 0.066, 13.854, 23.341], ["Pt", 0.255, 7.825, 23.321], ["Si", 0.345, 5.118, 17.481], ["Pt", 4.754, 12.64, 17.636]]}, "run_times": ["r²SCAN relaxation of a bulk crystal, in our DFT code (1 atoms): 6 s on 8 vCPUs (AMD EPYC).", "r²SCAN relaxation of a bulk crystal, in our DFT code (8 atoms): 27 s on 16 vCPUs (AMD EPYC).", "r²SCAN relaxation of the bulk crystals on their common plane lattice, in our DFT code (8 atoms): 115 s on 16 vCPUs (Intel Xeon 6975P-C).", "search for the stack's forms with the learned potentials PET-MAD-XS and PET-MAD, 4 runs (154 to 156 atoms): 1,174 to 1,395 s each on 16 vCPUs (AMD EPYC).", "r²SCAN relaxation of the stack, in our DFT code, 7 runs (154 to 158 atoms): 697 to 2,762 s each on 32 vCPUs (AMD EPYC, AMD EPYC 9755, Intel Xeon).", "r²SCAN single point of a strained bulk crystal, in our DFT code (8 atoms): 188 s on 16 vCPUs (AMD EPYC 9755).", "r²SCAN single point, in our DFT code, 2 runs (70 to 156 atoms): 53 to 92 s each on one H100.", "r²SCAN relaxation of one of the parted halves, in our DFT code, 2 runs (70 to 84 atoms): 185 to 260 s each on 16 vCPUs (Intel Xeon).", "r²SCAN single point, in our DFT code, in which at least one calculation stopped for want of memory: 1,039 s on 16 vCPUs (Intel Xeon).", "PBEsol relaxation of a bulk crystal, in our DFT code (1 atoms): 5 s on 8 vCPUs (AMD EPYC).", "PBEsol relaxation of a bulk crystal, in our DFT code (8 atoms): 21 s on 16 vCPUs (AMD EPYC).", "PBEsol single point, in our DFT code, in which at least one calculation stopped for want of memory, 2 runs: 697 to 996 s each on 16 vCPUs (Intel Xeon).", "PBEsol single point, in our DFT code, 3 runs (70 to 156 atoms): 352 to 1,255 s each on 32 vCPUs (Intel Xeon).", "RPBE relaxation of a bulk crystal, in our DFT code (1 atoms): 5 s on 8 vCPUs (AMD EPYC).", "RPBE relaxation of a bulk crystal, in our DFT code (8 atoms): 25 s on 16 vCPUs (AMD EPYC).", "RPBE single point, in our DFT code, in which at least one calculation stopped for want of memory: 319 s on 16 vCPUs (AMD EPYC).", "RPBE single point, in our DFT code (70 atoms): 31 s on one H100.", "r²SCAN single point, in our DFT code (84 atoms): 2,903 s on 16 vCPUs (AMD EPYC 9755).", "RPBE single point, in our DFT code (84 atoms): 1,564 s on 16 vCPUs (Intel Xeon).", "RPBE single point, in our DFT code (156 atoms): 1,220 s on 32 vCPUs (Intel Xeon).", "PBEsol single point of a strained bulk crystal, in our DFT code (8 atoms): 76 s on 16 vCPUs (Intel Xeon).", "RPBE single point of a strained bulk crystal, in our DFT code (8 atoms): 47 s on 16 vCPUs (AMD EPYC).", "r²SCAN transmission in our DFT code (286 atoms): 247 s on one H100.", "PBEsol transmission in our DFT code (286 atoms): 146 s on one H100.", "LAK transmission in our DFT code (286 atoms): 240 s on one H100.", "PBEsol+SOC transmission in our DFT code (286 atoms): 941 s on one H100."]}